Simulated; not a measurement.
{"formula": "Pd2ZrGa", "space_group": "Fm-3m", "property": "relaxed structure and ground state", "method": {"name": "rVV10", "program": "VASP 6.6.1", "in_general": "The crystal is relaxed with density functional theory in VASP, a plane-wave PAW code, using rVV10, a nonlocal van der Waals functional, with spin. DFT starts from a learned potential's guess (PET-MAD or PET-OMat) where that lies near the starting structure, and from the starting structure too where the guess goes far. A few collinear magnetic orders are tried wherever a moment survives, and the relaxation keeps the starting symmetry unless such an order lowers it. All this is at 0 K, for perfectly ordered crystals, without zero-point energy, spin–orbit coupling or a Hubbard U. VASP gives the energies, forces and stresses, and our own optimiser moves the atoms and the cell, with the stress corrected for the finite cutoff."}, "structure": {"cell": {"a": 6.506}, "sites": [["Pd", "8c", 0.25, 0.25, 0.25], ["Zr", "4a", 0, 0, 0], ["Ga", "4b", 0.5, 0.5, 0.5]], "relaxed_in": "rVV10", "starting_structure": "a calculated one from the Materials Cloud three-dimensional crystals database, as copied in the data set Massive Atomic Diversity", "before_relaxation": {"space_group": "Fm-3m", "cell": {"a": 6.366}, "sites": [["Pd", "8c", 0.25, 0.25, 0.25], ["Zr", "4a", 0, 0, 0], ["Ga", "4b", 0.5, 0.5, 0.5]]}}, "values": {"volume_Å3_per_atom": 17.21, "density_g_per_cm3": 9.02, "formation_energy_eV_per_atom": -0.679, "band_gap_eV": 0.0, "magnetic_order": "none"}, "notes_on_the_results": {"notes": ["Relaxed Pd₂ZrGa: space group Fm-3m, 4 atoms in the primitive cell, 17.21 Å³ per atom, 9.02 g/cm³", "Neighbours: Pd has 4 Ga at 2.82 Å, 4 Zr at 2.82 Å and 6 Pd at 3.25 Å. Zr has 8 Pd at 2.82 Å and 6 Ga at 3.25 Å. Ga has 8 Pd at 2.82 Å and 6 Zr at 3.25 Å.", "Formation energy: −0.679 eV per atom, from fcc Pd (space group Fm-3m, ferromagnetic in rVV10, unlike the real metal), hcp Zr (space group P6_3/mmc) and α-Ga (space group Cmce).", "Magnetism: no moments. No lower state came from starting with parallel spins.", "Band gap (rVV10): none, so it is a metal. The density of states at the Fermi level, averaged over about 0.1 eV, is 0.72 per eV per atom."]}, "run_times": {"this_calculation": ["VASP, rVV10 single point, 3 runs (4 atoms, light settings): from 20 s (4×4×4 k-mesh, spin-polarised) to 47 s (7×7×7 k-mesh, spin-polarised) on 16 vCPUs, summing to 93 s.", "The learned potential PET-OMat, finite-difference Hessian to precondition DFT's relaxation, 2 runs (4 atoms): 9 to 11 s each on 4 vCPUs (Intel Xeon).", "VASP, rVV10 relaxation, 2 runs (4 atoms, 3 steps): 97 s (7×7×7 k-mesh) and 2.3 min (12×12×12 k-mesh) on 16 vCPUs (AMD EPYC).", "VASP, rVV10 single point with band energies (4 atoms, 9×9×9 k-mesh, bands at 72 k-points): 40 s on 16 vCPUs (Intel Xeon).", "Together these used 1.7 vCPU-hours."]}}